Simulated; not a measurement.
{"formula": "YSc14Zr", "space_group": "P4/mmm", "property": "Bader charges", "method": {"name": "r²SCAN, with Bader's analysis of the density", "program": "our DFT code", "known_error": "In our tests on over 100 crystals, our DFT code's and VASP's mean charges of an element differed by 0.01 e in the median, and by about 0.3 e at most, in perchlorates, where our DFT code's match a calculation with all the electrons."}, "notes": ["A Bader charge is not an oxidation state: in a salt it's usually smaller, and in an alloy it also counts how the atoms share the space.", "Our own script averages the atoms' charges, and gives any maximum of the density on a bond between two like atoms of a non-metal or metalloid to those atoms.", "Electrons between the atoms, as in an electride, count as an atom's unless the density has a maximum there.", "The remaining notes are on the crystal's structure and ground state.", "r²SCAN can give a metal moments that are too large, or that the real one lacks, and can choose the wrong order."], "caution": "Some of these results are doubtful; see the notes after them.", "structure": {"cell": {"a": 6.808, "c": 8.758}, "sites": [["Y", "1a", 0, 0, 0], ["Sc", "1b", 0, 0, 0.5], ["Sc", "1d", 0.5, 0.5, 0.5], ["Sc", "2e", 0, 0.5, 0.5], ["Sc", "2f", 0, 0.5, 0], ["Sc", "8r", 0.2557, 0.2557, 0.249], ["Zr", "1c", 0.5, 0.5, 0]], "relaxed_in": "r²SCAN", "starting_structure": "a calculated one from the Alexandria database"}, "values": {"mean_charges_e": {"Y": null, "Sc": null, "Zr": -2.95}, "mean_basin_volumes_Å3": {"Y": 25.7, "Sc": 22.6, "Zr": 49.8}, "electrons_outside_the_atoms_per_formula_unit": null}, "ground_state": {"method": "r²SCAN", "program": "our DFT code", "energy_above_hull_meV_per_atom": 78, "magnetic_order": "antiferromagnetic"}, "notes_on_the_results": {"notes": ["The density has maxima away from the nuclei, whose 1.63 electrons per formula unit belong to no atom.", "Some are so faint that a small change of the density could remove them. Y has +0.37 e with them and about +0.15 without and Sc has +0.30 e with them and about +0.20 without, so these charges are not settled.", "The basins leave out 3% of the cell, where the density is under 0.001 electrons per bohr³ or belongs to no atom."]}, "run_times": {"this_property": ["Our DFT code, r²SCAN single point with Bader charges, 2 runs (32 atoms, 256 k-points, spin-polarised): 4.2 to 11 min each on 16 vCPUs (AMD EPYC)."]}}